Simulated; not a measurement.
{"formula": "InPO4", "space_group": "I-4", "property": "refractive index and optical absorption", "method": {"name": "r²SCAN by independent particles, moved to HSE06's gap, without excitons, local fields, phonons or spin–orbit coupling", "program": "dft", "known_error": "In our tests on 54 crystals with direct gaps over 1.2 eV, it missed the refractive index measured below the gap by 3% on average, while Abbe numbers were about a quarter too high, and absorption near the edge was often only half the measured."}, "notes": ["The remaining notes are on the crystal's structure and ground state.", "The gap in r²SCAN is typically 20 to 30% too narrow, by our tests."], "values": {"refractive_index_at_long_wavelengths": 1.54, "electronic_permittivity": 2.38, "refractive_index_at_589_nm": 1.56, "refractive_index_at_589_nm_by_polarisation": {"across c": 1.56, "along c": 1.54}, "birefringence_at_long_wavelengths": 0.019, "birefringence_at_589_nm": 0.02, "abbe_number": 53, "onset_of_direct_absorption_at_1_per_μm_eV": 5.91, "onset_above_band_gap_eV": 0.61, "onset_of_direct_absorption_at_10_per_μm_eV": 6.57, "direct_absorption_at_589_nm_per_μm": 0, "efficiency_of_an_ideal_solar_cell_0.5_μm_thick_by_direct_absorption_percent": 0.0}, "measured": ["Measured on InPO4 (orthorhombic, Cmcm): refractive index 1.618 (middle principal value).", "Measured on InPO4 (orthorhombic, Cmcm): refractive index 1.608 (least principal value).", "Measured on InPO4 (orthorhombic, Cmcm): refractive index 1.623 (greatest principal value)."], "structure": {"cell": {"a": 5.217, "c": 7.632}, "sites": [["In", "2a", 0, 0, 0], ["P", "2c", 0, 0.5, 0.25], ["O", "8g", 0.1431, 0.301, 0.138]], "relaxed_in": "r²SCAN", "starting_structure": "a calculated one from the Open Quantum Materials Database"}, "ground_state": {"method": "r²SCAN", "program": "dft", "energy_above_hull_meV_per_atom": 122, "magnetic_order": "none"}, "notes_on_the_results": {"notes": ["Every transition is moved up by 1.23 eV, which makes the least direct gap 5.69 eV, as in HSE06. The band gap in HSE06 is 5.30 eV, and without phonons nothing is absorbed between the two.", "The transition across r²SCAN's least direct gap, at Γ, is weak: its Kane energy 2|p|²/m is 0.17 eV, as a mean over polarisations (0.26 across c and 0.00 along c). That is summed over the 2 transitions within about 0.03 eV of the lowest. The first transition at that point whose mean Kane energy is 1 eV or more lies 0.84 eV higher.", "The polarisations' onsets lie close together: their spread, from where one reaches 1 per μm to where all do, is 0.01 eV.", "Up to 13 eV, the mean ε₂, smoothed by 0.1 eV, has 5 peaks, of which the lowest in energy and the most prominent are 2.3 at 7.3 eV, 1.2 at 8.4 eV, 2.6 at 11.2 eV and 2.5 at 12.3 eV.", "The onsets share the error of HSE06's gap. In our tests on crystals other than halides to which it gave 4 to 6 eV, HSE06 missed 14 measured band gaps by 0.4 eV on average, nearly always too narrow, and 28 edges of absorption by as much, either way.", "The remaining notes are on the crystal's structure and ground state.", "The crystal lies 122 meV per atom above another structure of this formula, a measured one (COD 2310636) in space group Cmcm."]}, "run_times": {"this_property": ["HSE06 single point (6 atoms, 4×4×4 k-mesh): 7 s on 16 vCPUs (Intel Xeon).", "r²SCAN single point with independent-particle optics (6 atoms, 6×6×6 k-mesh, 43 bands, k·p interpolation between the k-points): 28 s on 4 vCPUs (Intel Xeon).", "r²SCAN single point with independent-particle optics (6 atoms, 6×6×6 k-mesh, 1 k-point for the optics, 13 empty bands): 11 s on 4 vCPUs (Intel Xeon).", "Together these used 4.5 vCPU-minutes."]}}